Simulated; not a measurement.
{"formula": "Ca2ZnGa", "space_group": "P4/mmm", "property": "electric field gradients and quadrupole couplings", "method": {"name": "r²SCAN", "program": "dft", "known_error": "In our tests on 74 crystals, 83 quadrupole couplings of various elements lay typically 10% from the measured ones, and within 25% four times in five, though small ones can be far off."}, "notes": ["The gradients are for atoms at rest. Vzz is the tensor's principal value of largest size. A coupling is the size of eQVzz/h, for the isotope's tabulated quadrupole moment Q (Stone, IAEA, INDC(NDS)-0833, 2021)."], "caution": "Some of these results are doubtful; see the notes after them.", "structure": {"cell": {"a": 5.201, "c": 3.593}, "sites": [["Ca", "2e", 0, 0.5, 0.5], ["Zn", "1a", 0, 0, 0], ["Ga", "1c", 0.5, 0.5, 0]], "relaxed_in": "r²SCAN", "starting_structure": "a calculated one from the Alexandria database"}, "values": {"sites": {"Ca": {"Vzz_1e21_V_per_m2": -0.89, "asymmetry": 0.39, "isotope": "43Ca", "quadrupole_coupling_size_MHz": 0.878, "highest_NQR_line_MHz": 0.185}, "Zn": {"Vzz_1e21_V_per_m2": -1.47, "asymmetry": 0.0, "isotope": "67Zn", "quadrupole_coupling_size_MHz": 4.34, "highest_NQR_line_MHz": 1.3}, "Ga": {"Vzz_1e21_V_per_m2": 3.77, "asymmetry": 0.0, "Vzz_axis": "along c", "isotope": "69Ga", "quadrupole_coupling_size_MHz": 15.6, "highest_NQR_line_MHz": 7.79}}}, "ground_state": {"method": "r²SCAN", "program": "dft", "energy_above_hull_meV_per_atom": 36, "magnetic_order": "none"}, "notes_on_the_results": {"notes": ["By Löwdin's projections, Ga's p orbital along the axis of Vzz holds 0.73 electrons, and the two across it 0.98 each on average. These counts move charge from anions to cations, so they compare only between sites with like neighbours, and to about 0.03 electron. In our tests such counts followed large changes of a gradient, but not always those of about 10%.", "At Ca and Zn, a coarser mesh of k-points may change the gradient by up to a quarter, or by 0.04 × 10²¹ V/m² where it is small."]}, "run_times": {"this_property": ["r²SCAN single point with electric field gradients (4 atoms, 9,900 k-points): 10 s on 16 vCPUs (AMD EPYC).", "r²SCAN single point with electric field gradients (4 atoms, 3,872 k-points): 23 s on 4 vCPUs (AMD EPYC).", "r²SCAN single point (4 atoms, 2,106 k-points): 14 s on 4 vCPUs (Intel Xeon).", "Together these used 5.1 vCPU-minutes."]}}